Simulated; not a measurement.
{"property": "adsorption energy", "adsorbate": "CO2", "adsorbate_name": "carbon dioxide", "adsorbate_formula": "CO2", "surface": "bare Mo(110)", "series": ["Adsorption of oxidants on bare Mo(110), changing the oxidant", "Adsorption of CO2 on the close-packed faces of bare metals, changing the metal", "Adsorption of CO2 on the metals, nitrides and oxides that meet in selective deposition, changing the surface"], "definition": "The energy of the slab with one adsorbate, less those of the relaxed clean slab and the free adsorbate, so that a negative one means binding. It has no zero-point, thermal or spin–orbit term.", "method": "Plane-wave PAW DFT, with a dipole correction and Gaussian smearing of 0.2 eV, extrapolated to none. r²SCAN+rVV10 relaxed the slabs at a cutoff of 570 eV with a Γ-centred 3×3 mesh. rev-vdW-DF2 and vdW-DF2 each relaxed the lowest structure and its references again, with no search of its own (so a looser form may be lower in it) and with the slab scaled to its own lattice, at 510 eV (570 for vdW-DF2). The free adsorbate is in a box, at Γ with 0.01 eV of smearing. The DFT code's cutoffs are the middle of a smooth edge, and its single points have its search for lower electronic states. The slab's runs have no spin.", "slab": "The slab was cut from the bulk crystal, with 4 atomic layers. The lowest 2 are held at the bulk's places. Its cell has 64 Mo, and one adsorbate on one side, which is 0.89 per nm².", "search": "The learned potential PET-MAD with D3 and another learned potential proposed poses from 208 starts and 24 further moves. DFT took a few steps in 13 trials, and went on to relax 5. The search was for the whole molecule, and didn't look for its reactions, whose products may lie much lower. Starts were put in contact, so a barrier may lie between the gas and a structure here.", "known_errors": "Against 16 measured energies of NH₃ and small organic molecules on Cu, Ag, Au and Pt, r²SCAN+rVV10 failed our check. It missed them by 0.22 eV on average (31% of their mean), always binding too strongly, and changes between like cases by 0.22 eV (42%). The other methods' errors in the energies were 11% in rev-vdW-DF2, 34% in vdW-DF2 and 55% in RPBE (4 cases). Against the RPA on its own structures, on Cu, Ru, Mo and TiN, r²SCAN+rVV10 bound molecules more strongly by 0.42 eV on average (44%, in 38 cases), and atoms and radicals by 0.45 eV (12%, in 17). rev-vdW-DF2 did so by 21% and 13%. In 70 random cases, two searches that were at least as thorough as this one differed by over 0.05 eV in five (by up to 1.2 eV, or about 50%), and in a sixth only one of them found a minimum with the molecule whole. So a lower structure is missed in a few per cent or more. In 25 cases, 1.3 to 2 times the area moved the energy by 0.02 eV on average (1%), and 0.19 at most. On ten metallic faces two more held layers moved CO's and O's energies by 0.06 eV on average (2%), and by 0.13 at most.", "adsorption_energy_eV": {"r²SCAN+rVV10": -1.77, "rev-vdW-DF2": -1.56, "vdW-DF2": -0.9}, "agreement": "The 3 functionals agree on the sign. They span 0.87 eV, or 49% of r²SCAN+rVV10's value.", "lower_product_from_another_start": {"about": "So in r²SCAN+rVV10 the whole adsorbate is at best metastable. The barrier to this wasn't calculated and may be high, and other products may lie lower.", "binding": "It is split into O (bonded to the surface's Mo) and CO (bonded to the surface's Mo). Within the adsorbate 1 C–O bond opened.", "energy_from_the_same_zero_eV": {"r²SCAN+rVV10": -3.4, "rev-vdW-DF2": -3.09, "vdW-DF2": -2.59}}, "log10_of_the_desorption_rate_per_s": {"about": "Only an estimate, which takes the binding energy for the barrier. Its prefactor of 1e16 per second is assumed, and could be off by two or three powers of ten. Each 0.1 eV of error in the energy is about another, and r²SCAN+rVV10 mostly binds too strongly, so the true rate is probably higher, and may lie outside the range. A reaction may come first.", "150 °C": {"r²SCAN+rVV10": -5, "range_over_the_functionals": [-5, 5]}, "300 °C": {"r²SCAN+rVV10": 0, "range_over_the_functionals": [0, 8]}}, "in_r²SCAN+rVV10": {"geometry": {"about": "A bond here is a distance within 0.4 Å of the sum of two covalent radii, or 0.3 Å with H.", "binding": "Its C is bonded to 2 Mo of the surface; 2 of its O are each bonded to 2 Mo of the surface.", "bonds_to_the_surface": {"adsorbate C (which had bonds to 2 O) to surface Mo": {"ang": [2.1, 2.22], "bond_index_ICOBI": [0.7, 0.31]}, "adsorbate O (which had bonds to 1 C) to surface Mo": {"ang": [2.15, 2.15, 2.27, 2.27], "bond_index_ICOBI": [0.38, 0.38, 0.27, 0.27]}}, "height_of_its_lowest_C_over_the_outermost_Mo_ang": 1.49, "its_most_changed_bonds_free_and_adsorbed_ang": {"C–O": [[1.16, 1.352], [1.16, 1.352]]}, "angles_free_and_adsorbed_deg": {"at its bonded C": [[180.0], [111.5]]}, "largest_move_in_the_slab_but_for_H_ang": {"Mo": 0.15}, "shortest_distance_to_its_periodic_images_ang": 9.16}, "parts_of_the_energy_eV": {"straining_the_slab": 0.28, "straining_the_adsorbate": 5.21, "joining_the_two_in_those_shapes": -7.26}, "rVV10's_term_within_the_whole_eV": -0.27, "bader_charges_e": {"net_on_the_adsorbate's_atoms": -1.53, "at_its_closest_bonds_before_and_after": {"adsorbate C (which had bonds to 2 O)": [2.34, 0.76], "adsorbate O (which had bonds to 1 C)": [-1.17, -1.15], "surface Mo": [-0.07, 0.24]}}, "dipole_of_the_free_adsorbate_debye": 0.0, "work_function_clean_and_covered_eV": [4.74, 4.94], "d_band_centre_of_the_clean_site_from_the_fermi_level_eV": {"Mo": -0.22}, "vibrations": {"about": "Harmonic and unscaled. The slab is fixed but for atoms bonded to the adsorbate (unless 6.5 or more times as heavy as their partner), so some modes are partly the slab's. The zero-point change is with all of it fixed. The adsorbed list has only modes with over 12% of their kinetic energy on the adsorbate. Modes against the surface are rough, and those under 100 cm⁻¹ aren't listed.", "free_per_cm": [2416, 1361, 668, 668], "adsorbed_per_cm": [1067, 1046, 713, 525, 395, 360, 251, 245, 203, 148, 129, 127], "change_of_zero_point_energy_on_adsorption_eV": -0.02}, "other_relaxed_structures": [{"binding": "Its C is bonded to 3 Mo of the surface; 1 of its O is bonded to 1 Mo of the surface; 1 of its O is bonded to 2 Mo of the surface.", "closest_bonds": ["adsorbate C (which had bonds to 2 O) to surface Mo, 2.11 Å", "adsorbate O (which had bonds to 1 C) to surface Mo, 2.11 Å"], "energy_from_the_same_zero_eV": -1.75}], "structure": {"about": "In Å, from the slab's nearest atom, with z along the outward normal.", "cell_ang": [[10.891, 0.0, 0.0], [-3.63, 10.268, 0.0], [0.0, 0.0, 24.0]], "adsorbate": ["O 0.35 2.43 1.77", "C 0.85 1.21 1.49", "O 2.17 1.14 1.77"], "nearest_atoms_of_the_slab": ["Mo 0.00 0.00 0.00", "Mo -0.96 2.68 0.08", "Mo 2.85 -0.01 0.08", "Mo 1.84 2.61 0.07", "Mo 4.58 2.63 -0.05", "Mo 0.95 5.20 -0.05", "Mo 0.94 1.33 -2.13", "Mo -1.77 5.18 -0.03", "Mo 5.47 0.06 -0.03", "Mo 0.93 -2.51 -0.02"]}}, "as_the_other_functionals_relaxed_it": {"rev-vdW-DF2": {"lattice_longer_by_percent": 0.1, "bond_from_its_C_to_Mo_ang": 2.1}, "vdW-DF2": {"lattice_longer_by_percent": 2.7, "bond_from_its_C_to_Mo_ang": 2.15}}, "orbital_levels_from_the_vacuum_eV": {"about": "An empty level within 1.2 eV of the vacuum is left out.", "r²SCAN+rVV10": {"free_adsorbate": {"highest_filled": -9.39}}}, "runs_below": "They are those on the slab with its adsorbate, and any that ran out of memory. The references' had like inputs, and are left out with their warnings. The first steps were stopped after six on purpose, which the DFT code can call a failure.", "run_times": ["relaxations with a learned potential, and not DFT (67 atoms): 20 s on one shared H100.", "search for poses with the learned potential PET-MAD-S 1.6.0 and D3 (67 atoms): 515 s on 16 vCPUs (AMD EPYC).", "r²SCAN+rVV10 first steps from several poses in the DFT code, 4 runs (67 atoms): 732 to 1,760 s each on 8 vCPUs (AMD EPYC).", "r²SCAN+rVV10 relaxation, 2 runs (67 atoms): 537 to 1,114 s each on 8 vCPUs (AMD EPYC).", "r²SCAN+rVV10 forces at displaced structures, for vibrations, in the DFT code (67 atoms): 5,485 s on 8 vCPUs (AMD EPYC).", "r²SCAN+rVV10 single point, 3 runs (67 atoms): 255 to 778 s each on 8 vCPUs (AMD EPYC).", "rev-vdW-DF2 relaxation, 2 runs (67 atoms): 264 to 278 s each on 8 vCPUs (AMD EPYC, Intel Xeon).", "rev-vdW-DF2 single point, 2 runs (67 atoms): 122 to 128 s each on 8 vCPUs (AMD EPYC).", "vdW-DF2 relaxation, 2 runs (67 atoms): 416 to 505 s each on 8 vCPUs (AMD EPYC).", "vdW-DF2 single point, 2 runs (67 atoms): 229 to 230 s each on 8 vCPUs (Intel Xeon)."]}